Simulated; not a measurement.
{"formula": "Ba2PtPuO6", "space_group": "C2/m", "property": "band gap", "method": {"name": "HSE06, without phonons or spin–orbit coupling", "program": "dft", "known_error": "We have no test on such magnets, and in our tests on four magnetic dioxides of actinides HSE06 missed the measured gap by 0.3 eV on average."}, "notes": ["The least direct gap is taken within one spin.", "HSE06's band edges were sought on its k-mesh, at points where the ground state's bands lie at or near their edges, and where its own levels pointed to a narrower gap. So a place that symmetry doesn't fix is usually taken from those bands, and is only rough.", "HSE06 with spin–orbit coupling isn't set up here for magnets.", "Spin–orbit coupling, which is left out, splits a partly filled f shell, and may change this gap markedly.", "Coordinates of k are in the reciprocal axes of the conventional cell.", "The remaining notes are on the crystal's structure and ground state.", "A partly filled 5f shell has several states in r²SCAN, and a calculation can end in one that is up to 0.1 eV per atom above the lowest, with another gap and another ranking of the magnetic orders.", "r²SCAN puts the filled 5f levels of plutonium too high and the empty ones too low, so the real gap may be much wider than r²SCAN's, as it was by 1.5 to 2 eV in our tests of three dioxides.", "The ground state's two gaps alone don't show whether spin–orbit coupling has inverted the bands.", "r²SCAN can choose the wrong magnetic order, or give one to a crystal that really has none."], "caution": "Some of these results are doubtful; see the notes after them.", "structure": {"cell": {"a": 11.304, "b": 5.76, "c": 5.433, "beta": 113.06}, "sites": [["Ba", "4i", 0.2328, 0, 0.7138], ["Pt", "2a", 0, 0, 0], ["Pu", "2d", 0, 0.5, 0.5], ["O", "4i", 0.3233, 0, 0.2455], ["O", "8j", 0.0626, 0.2393, 0.2908]], "relaxed_in": "r²SCAN", "starting_structure": "a calculated one from the Alexandria database"}, "values": {"band_gap_eV": 1.03, "gap_type": "indirect", "valence_top_at": "near k = (0, 0.52, 0.5)", "conduction_bottom_at": "Γ", "least_direct_gap_eV": 1.14, "least_direct_gap_at": "zone-boundary point k = (0.5, 0.5, −0.5)", "band_gap_with_spin_orbit_eV": null}, "ground_state": {"method": "r²SCAN", "program": "dft", "energy_above_hull_meV_per_atom": 24, "band_gap_eV": 0.3, "band_gap_with_spin_orbit_eV": 0.24, "magnetic_order": "ferromagnetic", "kind_of_order_is_decided_in_this_method": false}, "notes_on_the_results": {"notes": ["Both edges belong to the majority spin.", "HSE06 can hold up moments and open a false gap in a compound of a 4d or 5d metal that is really a metal, as many ruthenates and molybdates are.", "The remaining notes are on the crystal's structure and ground state.", "The crystal lies 24 meV per atom above another structure of this formula, one built by analogy with a form of Ba₂CePtO₆, in space group Fm-3m.", "The ground state's moments on plutonium are the spins alone, without the orbital moments that spin–orbit coupling brings. The real moments on plutonium, and their order, may be quite different, or they may vanish.", "The magnetic order is undecided, since the lowest states are too close to rank with confidence."]}, "run_times": {"this_property": ["HSE06 single point with band energies, 2 runs (10 atoms, 50 k-points, bands at 6 k-points, spin-polarised): 4.4 to 4.5 min each on 16 vCPUs (Intel Xeon).", "PBEsol+U single point, 3 runs (10 atoms, 16 k-points, spin-polarised): 12 to 41 s each on 4 vCPUs (Intel Xeon), summing to 73 s.", "PBEsol+U search for the lowest filling of the orbitals (10 atoms, 16 k-points, spin-polarised, light settings): 83 s on 4 vCPUs (Intel Xeon).", "Together these used 2.5 vCPU-hours."]}}